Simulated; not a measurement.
{"formula": "Ba4As2O", "space_group": "I4/mmm", "property": "shifts of the vibrations at Γ with pressure", "method": {"name": "harmonic modes at Γ, from force constants by displacements in r²SCAN+rVV10, in cells with 2% less and more volume, with the shape and atoms relaxed", "program": "The DFT code, with our own scripts for the modes and their slopes", "known_error": "In our tests on 14 insulators without moments, half of 62 measured slopes, all under 10 cm⁻¹ per GPa, were met within 0.4, and nine in ten within 1.1."}, "notes": ["A Grüneisen parameter is −d ln ν/d ln V, and a slope is that times the frequency over the bulk modulus, both at zero pressure and 0 K.", "A line whose frequency is imaginary or zero is given no shift.", "Under 50 cm⁻¹ neither a Grüneisen parameter nor a slope counts as a value, since a small error in the forces can change them much.", "In our tests, two codes' Grüneisen parameters differed by up to 0.15 for lines above 170 cm⁻¹, and mostly by up to 0.4 for those from 90 to 150, and none under 90 was compared. For a line near 90 cm⁻¹ that pressure softens fast, they were −5.9 and −4.4.", "Polar modes are taken at their transverse frequencies.", "A negative frequency is an imaginary one."], "caution": "Some of these results are doubtful; see the notes after them.", "values": {"highest_mode_slope_cm-1_per_GPa": null, "highest_mode_gruneisen_parameter": null, "least_gruneisen_parameter_of_modes_from_50_cm-1": null, "modes": [{"frequency_cm-1": -93, "symmetry": "A2u", "allowed_in": "infrared", "gruneisen_parameter": null, "slope_cm-1_per_GPa": null, "kinetic_energy_and_motion": "O 79%, Ba 18%; stretches Ba–O"}, {"frequency_cm-1": 30, "symmetry": "Eu", "allowed_in": "infrared", "gruneisen_parameter": null, "slope_cm-1_per_GPa": null, "kinetic_energy_and_motion": "Ba 85%, As 15%"}, {"frequency_cm-1": 38, "symmetry": "B2u", "allowed_in": "neither Raman nor infrared", "gruneisen_parameter": null, "slope_cm-1_per_GPa": null, "kinetic_energy_and_motion": "Ba 100%"}, {"frequency_cm-1": 61, "symmetry": "Eg", "allowed_in": "Raman", "gruneisen_parameter": null, "slope_cm-1_per_GPa": null, "kinetic_energy_and_motion": "Ba 100%"}, {"frequency_cm-1": 76, "symmetry": "Eu", "allowed_in": "infrared", "gruneisen_parameter": null, "slope_cm-1_per_GPa": null, "kinetic_energy_and_motion": "As 62%, Ba 38%"}, {"frequency_cm-1": 81, "symmetry": "Eg", "allowed_in": "Raman", "gruneisen_parameter": null, "slope_cm-1_per_GPa": null, "kinetic_energy_and_motion": "As 100%"}, {"frequency_cm-1": 97, "symmetry": "A1g", "allowed_in": "Raman", "gruneisen_parameter": null, "slope_cm-1_per_GPa": null, "kinetic_energy_and_motion": "Ba 99%"}, {"frequency_cm-1": 103, "symmetry": "Eu", "allowed_in": "infrared", "gruneisen_parameter": null, "slope_cm-1_per_GPa": null, "kinetic_energy_and_motion": "Ba 88%"}, {"frequency_cm-1": 112, "symmetry": "A2u", "allowed_in": "infrared", "gruneisen_parameter": null, "slope_cm-1_per_GPa": null, "kinetic_energy_and_motion": "Ba 60%, As 40%"}, {"frequency_cm-1": 147, "symmetry": "A2u", "allowed_in": "infrared", "gruneisen_parameter": null, "slope_cm-1_per_GPa": null, "kinetic_energy_and_motion": "Ba 45%, As 37%, O 18%"}, {"frequency_cm-1": 147, "symmetry": "A1g", "allowed_in": "Raman", "gruneisen_parameter": null, "slope_cm-1_per_GPa": null, "kinetic_energy_and_motion": "As 99%"}, {"frequency_cm-1": 258, "symmetry": "Eu", "allowed_in": "infrared", "gruneisen_parameter": null, "slope_cm-1_per_GPa": null, "kinetic_energy_and_motion": "O 87%; stretches Ba–O"}], "bulk_modulus_GPa": 44, "percent_change_of_axes_for_1_percent_of_volume": {"a": 0.32, "c": 0.36}}, "structure": {"cell": {"a": 5.135, "c": 17.232}, "sites": [["Ba", "4c", 0, 0.5, 0], ["Ba", "4e", 0, 0, 0.1751], ["As", "4e", 0, 0, 0.3641], ["O", "2a", 0, 0, 0]], "relaxed_in": "r²SCAN+rVV10", "starting_structure": "a calculated one from the Materials Project"}, "ground_state": {"method": "r²SCAN+rVV10", "program": "dft", "energy_above_hull_meV_per_atom": 0, "magnetic_order": "none"}, "notes_on_the_results": {"notes": ["An imaginary frequency means that in r²SCAN+rVV10 the crystal would distort along that vibration. Moving the atoms along the vibration at 93i cm⁻¹ would lower the space group to I4mm.", "No shift counts as a value, since the structure is unstable as calculated.", "Its harmonic spectrum, by frozen waves, has a mode of 94i cm⁻¹ at Γ, so the crystal may distort at 0 K, and all of this is for the undistorted structure.", "The remaining notes are on the crystal's structure and ground state.", "At its size, the gap in r²SCAN+rVV10 is typically 20 to 40% too narrow, by our tests, and can be under half the real one."]}, "run_times": {"this_property": ["r²SCAN+rVV10 relaxation in a fixed cell, 5 runs (7 atoms, 200 k-points): from 7 s (3 steps) to 8 s (1 step) on 16 vCPUs (AMD EPYC), summing to 37 s.", "r²SCAN+rVV10 finite-difference Γ-point phonons with their ground state, 3 runs (7 atoms, 100 k-points): 22 to 27 s each on 16 vCPUs (AMD EPYC), summing to 76 s.", "Together these used 30 vCPU-minutes."]}}